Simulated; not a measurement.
{"formula": "BaSi2", "space_group": "P4_332", "property": "refractive index and optical absorption", "method": {"name": "r²SCAN by independent particles, moved to HSE06's gap, without excitons, local fields, phonons or spin–orbit coupling", "program": "dft", "known_error": "In our tests on 54 crystals with direct gaps over 1.2 eV, it missed the refractive index measured below the gap by 3% on average, while Abbe numbers were about a quarter too high, and absorption near the edge was often only half the measured."}, "notes": ["Coordinates of k are in the reciprocal axes of the conventional cell.", "The remaining notes are on the crystal's structure and ground state.", "A real form can lie above another if it is made at high pressure or temperature. DFT can also misrank two forms, as r²SCAN puts rutile above anatase, and hcp Co above bcc."], "caution": "Some of these results are doubtful; see the notes after them.", "values": {"refractive_index_at_long_wavelengths": 4.66, "electronic_permittivity": 21.7, "refractive_index_at_589_nm": 5.32, "abbe_number": null, "onset_of_direct_absorption_at_1_per_μm_eV": 0.48, "onset_above_band_gap_eV": 0.11, "onset_of_direct_absorption_at_10_per_μm_eV": 1.34, "direct_absorption_at_589_nm_per_μm": 50, "efficiency_of_an_ideal_solar_cell_0.5_μm_thick_by_direct_absorption_percent": 7.6}, "structure": {"cell": {"a": 6.74}, "sites": [["Ba", "4a", 0.125, 0.125, 0.125], ["Si", "8c", 0.4178, 0.4178, 0.4178]], "relaxed_in": "r²SCAN", "starting_structure": "a calculated one from the Materials Project"}, "ground_state": {"method": "r²SCAN", "program": "dft", "energy_above_hull_meV_per_atom": 21, "magnetic_order": "none"}, "notes_on_the_results": {"notes": ["Every transition is moved up by 0.19 eV, which makes the least direct gap 0.37 eV, as in HSE06. That is also its band gap.", "The transition across r²SCAN's least direct gap, at a point near k = (0.26, 0, 0), is weak: its Kane energy 2|p|²/m is 0.08 eV, as a mean over polarisations. The first transition at that point whose mean Kane energy is 1 eV or more lies 1.06 eV higher.", "Up to 7 eV, the mean ε₂, smoothed, has peaks of 31 at 1.6 eV, 33 at 2.3 eV and 14 at 4.4 eV.", "Light of 589 nm lies above the direct gap, so the index there is the real part of a complex one, which we haven't tested and which can change fast with the wavelength. The index doesn't rise from 656 nm to 486, where it is 4.59 and 3.11, so it has no Abbe number.", "Sunlight (AM1.5G) offers 67.3 mA/cm² above the band gap of 0.37 eV, of which a film 500 nm thick on a mirror, with no reflection at its front, absorbs 63.9. With only the radiative loss of a perfect absorber with that gap, a film's efficiency would be 7.6%. That is as uncertain as the absorption near the edge.", "The shift exceeds the gap that it corrects, so the strength of the absorption near the edge is uncertain.", "The onsets share the error of HSE06's gap. In our tests on 27 semiconductors to which it gave under 1 eV, HSE06 missed the measured gap by 0.2 eV on average.", "The remaining notes are on the crystal's structure and ground state.", "The crystal lies 21 meV per atom above another structure of this formula, one from the Materials Project in space group Pnma.", "In r²SCAN, a gap as narrow as this crystal's is often half the real one, or less."]}, "run_times": {"this_property": ["HSE06 single point with band energies, 3 runs (12 atoms, 54 k-points): from 18 s (bands at 3 k-points) to 31 s (bands at 6 k-points) on 16 vCPUs (AMD EPYC), summing to 76 s.", "r²SCAN single point with independent-particle optics, 2 runs (12 atoms, 108 k-points): 12 s (1 k-point for the optics, 36 empty bands) and 2.0 min (76 empty bands) on 4 vCPUs (AMD EPYC).", "Together these used 29 vCPU-minutes."]}}